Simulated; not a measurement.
{"formula": "Co5FeS8", "space_group": "F-43m", "property": "band gap", "method": {"name": "HSE06, without phonons or spin–orbit coupling", "program": "dft", "known_error": "In our tests on 44 magnetic insulators of 3d metals, HSE06 missed the measured gap, mostly an edge of absorption, by 0.7 eV on average, and was usually too wide."}, "notes": ["The least direct gap is taken within one spin.", "HSE06's band edges were sought on its k-mesh, at points where the ground state's bands lie at or near their edges, and where its own levels pointed to a narrower gap. So a place that symmetry doesn't fix is usually taken from those bands, and is only rough.", "HSE06 can open a false gap in a magnetic chalcogenide, pnictide or intermetallic compound of V, Cr, Fe, Co or Ni that is really a metal, or make a real gap far too wide: in one of our tests three times the measured one.", "Coordinates of k are in the reciprocal axes of the conventional cell.", "The remaining notes are on the crystal's structure and ground state.", "r²SCAN's large moments can open a gap in a chalcogenide or pnictide of Fe, Co or Ni that is really a metal, as FeSe is, though a real gap may also be over twice as wide.", "r²SCAN can choose the wrong magnetic order, or give one to a crystal that really has none."], "caution": "The crystal's structure or ground state is in some doubt; see the notes after the results.", "values": {"band_gap_eV": 1.34, "gap_type": "between opposite spins", "valence_top_at": "L", "conduction_bottom_at": "X", "least_direct_gap_eV": 1.96, "least_direct_gap_at": "near k = (0.51, 0.51, 0.01)"}, "structure": {"cell": {"a": 9.485}, "sites": [["Co", "4a", 0, 0, 0], ["Co", "16e", 0.625, 0.625, 0.625], ["Fe", "4c", 0.25, 0.25, 0.25], ["S", "16e", 0.3877, 0.3877, 0.3877], ["S", "16e", 0.863, 0.863, 0.863]], "relaxed_in": "r²SCAN", "starting_structure": "a calculated one from the Alexandria database"}, "ground_state": {"method": "r²SCAN", "program": "dft", "energy_above_hull_meV_per_atom": 11, "band_gap_eV": 0.06, "magnetic_order": "ferrimagnetic", "kind_of_order_is_decided_in_this_method": false}, "notes_on_the_results": {"notes": ["The valence top is in the minority spin, and the conduction bottom in the other.", "The remaining notes are on the crystal's structure and ground state.", "The magnetic order is undecided, since the states that were compared may fill their orbitals differently.", "A distortion to a lower symmetry strains the crystal by up to 0.3% and shifts atoms by up to 0.01 Å, which is averaged out in the structure that is given."]}, "run_times": {"this_property": ["HSE06 single point with band energies (14 atoms, 3×3×3 k-mesh, bands at 8 k-points, spin-polarised): 59 s on 16 vCPUs (AMD EPYC)."]}}